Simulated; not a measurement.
{"series": "Grain boundaries in Ta (bcc): the misorientation of the (114) twin, on other planes through [1-10]", "what_changes": "the plane's inclination to (114)", "about": "These values are gathered from the members' own records, and the series may have further members that aren't given here. A pair of members is compared in the methods that have both. The methods disagree on it if two put it in opposite orders, each by more than any stated margin, and it's otherwise too close to tell if one is within that margin. Signs are counted likewise. A percentage is null where the mean size is within the margin. Agreement between methods doesn't show that they're right.", "quantities": [{"quantity": "the boundary's energy, in J/m²", "methods_and_checks": ["DFT at 0 K in the DFT code, on the lowest form that a search with potentials found, but for any that was set aside. r²SCAN relaxed it, and PBEsol and RPBE are single points, scaled to their own bulk volumes. The parted faces keep the boundary's repeat, with no larger reconstruction, and may keep part of the boundary. This sort missed its lab check, of clean boundaries in metals. The median of three of our higher-energy boundaries stood for a polycrystal. The energies were measured hot, and ours are at 0 K. Works of separation are unchecked."], "members": [{"member": "0.0°, Σ9 (114)[1-10] symmetric tilt boundary", "note": "The grains are distorted even in their middles (an atom's neighbours lie up to 0.16 Å from their places), so the two boundaries interact. ", "r²SCAN": 1.257, "PBEsol": 1.328, "RPBE": 1.159}, {"member": "25.2°, Σ9 (7 7 10)/(-1 -1 14)[1-10] asymmetric tilt boundary", "note": "With all its atoms free, the cleaved cell's thin grains or its second boundary changed, and r²SCAN's work of separation was 4.48 J/m². So the half of it around that boundary was held, which can leave the work a few per cent high. The grains are distorted even in their middles (an atom's neighbours lie up to 0.21 Å from their places), so the two boundaries interact. ", "r²SCAN": 1.433, "PBEsol": 1.503, "RPBE": 1.318}, {"member": "35.3°, Σ9 (111)/(-1-15)[1-10] asymmetric tilt boundary", "note": "The grains are distorted even in their middles (an atom's neighbours lie up to 0.21 Å from their places), so the two boundaries interact. ", "r²SCAN": 1.401, "PBEsol": 1.456, "RPBE": 1.293}, {"member": "54.7°, Σ9 (552)/(-1-12)[1-10] asymmetric tilt boundary", "note": "The grains are distorted even in their middles (an atom's neighbours lie up to 0.17 Å from their places), so the two boundaries interact. ", "r²SCAN": 1.338, "PBEsol": 1.402, "RPBE": 1.229}, {"member": "70.5°, Σ9 (110)/(-7-78)[1-10] asymmetric tilt boundary", "note": "The grains are distorted even in their middles (an atom's neighbours lie up to 0.19 Å from their places), so the two boundaries interact. ", "r²SCAN": 1.39, "PBEsol": 1.45, "RPBE": 1.28}, {"member": "90.0°, Σ9 (221)[1-10] symmetric tilt boundary", "note": "With all its atoms free, the cleaved cell's thin grains or its second boundary changed, and r²SCAN's work of separation was 4.41 J/m². So the half of it around that boundary was held, which can leave the work a few per cent high. The grains are distorted even in their middles (an atom's neighbours lie up to 0.13 Å from their places), so the two boundaries interact. ", "r²SCAN": 1.327, "PBEsol": 1.382, "RPBE": 1.226}], "agreement": {"margin": 0.02, "all methods": {"on_each_member's_sign": {"agree": 6, "disagree": 0}, "on_each_pair's_order": {"agree": 13, "disagree": 0, "too_close_to_tell": 2}}, "PBEsol against r²SCAN": {"on_each_member's_sign": {"agree": 6, "disagree": 0}, "on_each_pair's_order": {"agree": 13, "disagree": 0, "too_close_to_tell": 2}, "mean_difference": 0.0625, "mean_absolute_difference_as_percent_of_the_mean_size": 4.6, "mean_absolute_difference_in_changes_between_members_as_percent_of_their_mean_size": 11.2}, "RPBE against r²SCAN": {"on_each_member's_sign": {"agree": 6, "disagree": 0}, "on_each_pair's_order": {"agree": 13, "disagree": 0, "too_close_to_tell": 2}, "mean_difference": -0.107, "mean_absolute_difference_as_percent_of_the_mean_size": 7.9, "mean_absolute_difference_in_changes_between_members_as_percent_of_their_mean_size": 9.8}}}, {"quantity": "the work of separation, in J/m²", "methods_and_checks": ["DFT at 0 K in the DFT code, on the lowest form that a search with potentials found, but for any that was set aside. r²SCAN relaxed it, and PBEsol and RPBE are single points, scaled to their own bulk volumes. The parted faces keep the boundary's repeat, with no larger reconstruction, and may keep part of the boundary. This sort missed its lab check, of clean boundaries in metals. The median of three of our higher-energy boundaries stood for a polycrystal. The energies were measured hot, and ours are at 0 K. Works of separation are unchecked."], "members": [{"member": "0.0°, Σ9 (114)[1-10] symmetric tilt boundary", "note": "The grains are distorted even in their middles (an atom's neighbours lie up to 0.16 Å from their places), so the two boundaries interact. ", "r²SCAN": 4.51, "PBEsol": 4.59, "RPBE": 3.86}, {"member": "25.2°, Σ9 (7 7 10)/(-1 -1 14)[1-10] asymmetric tilt boundary", "note": "With all its atoms free, the cleaved cell's thin grains or its second boundary changed, and r²SCAN's work of separation was 4.48 J/m². So the half of it around that boundary was held, which can leave the work a few per cent high. The grains are distorted even in their middles (an atom's neighbours lie up to 0.21 Å from their places), so the two boundaries interact. ", "r²SCAN": 4.5, "PBEsol": 4.57, "RPBE": 3.85}, {"member": "35.3°, Σ9 (111)/(-1-15)[1-10] asymmetric tilt boundary", "note": "The grains are distorted even in their middles (an atom's neighbours lie up to 0.21 Å from their places), so the two boundaries interact. ", "r²SCAN": 4.42, "PBEsol": 4.5, "RPBE": 3.78}, {"member": "54.7°, Σ9 (552)/(-1-12)[1-10] asymmetric tilt boundary", "note": "The grains are distorted even in their middles (an atom's neighbours lie up to 0.17 Å from their places), so the two boundaries interact. ", "r²SCAN": 4.42, "PBEsol": 4.47, "RPBE": 3.79}, {"member": "70.5°, Σ9 (110)/(-7-78)[1-10] asymmetric tilt boundary", "note": "The grains are distorted even in their middles (an atom's neighbours lie up to 0.19 Å from their places), so the two boundaries interact. ", "r²SCAN": 4.14, "PBEsol": 4.16, "RPBE": 3.53}, {"member": "90.0°, Σ9 (221)[1-10] symmetric tilt boundary", "note": "With all its atoms free, the cleaved cell's thin grains or its second boundary changed, and r²SCAN's work of separation was 4.41 J/m². So the half of it around that boundary was held, which can leave the work a few per cent high. The grains are distorted even in their middles (an atom's neighbours lie up to 0.13 Å from their places), so the two boundaries interact. ", "r²SCAN": 4.42, "PBEsol": 4.48, "RPBE": 3.78}], "agreement": {"margin": 0.04, "all methods": {"on_each_member's_sign": {"agree": 6, "disagree": 0}, "on_each_pair's_order": {"agree": 11, "disagree": 0, "too_close_to_tell": 4}}, "PBEsol against r²SCAN": {"on_each_member's_sign": {"agree": 6, "disagree": 0}, "on_each_pair's_order": {"agree": 11, "disagree": 0, "too_close_to_tell": 4}, "mean_difference": 0.06, "mean_absolute_difference_as_percent_of_the_mean_size": 1.4, "mean_absolute_difference_in_changes_between_members_as_percent_of_their_mean_size": 19.1}, "RPBE against r²SCAN": {"on_each_member's_sign": {"agree": 6, "disagree": 0}, "on_each_pair's_order": {"agree": 11, "disagree": 0, "too_close_to_tell": 4}, "mean_difference": -0.637, "mean_absolute_difference_as_percent_of_the_mean_size": 14.5, "mean_absolute_difference_in_changes_between_members_as_percent_of_their_mean_size": 12.4}}}, {"quantity": "the excess volume, in Å³/Å²", "methods_and_checks": ["DFT at 0 K in the DFT code, on the lowest form that a search with potentials found, but for any that was set aside. r²SCAN relaxed it, and PBEsol and RPBE are single points, scaled to their own bulk volumes. The parted faces keep the boundary's repeat, with no larger reconstruction, and may keep part of the boundary. This sort missed its lab check, of clean boundaries in metals. The median of three of our higher-energy boundaries stood for a polycrystal. The energies were measured hot, and ours are at 0 K. Works of separation are unchecked."], "members": [{"member": "0.0°, Σ9 (114)[1-10] symmetric tilt boundary", "note": "The grains are distorted even in their middles (an atom's neighbours lie up to 0.16 Å from their places), so the two boundaries interact. ", "r²SCAN": 0.2}, {"member": "25.2°, Σ9 (7 7 10)/(-1 -1 14)[1-10] asymmetric tilt boundary", "note": "With all its atoms free, the cleaved cell's thin grains or its second boundary changed, and r²SCAN's work of separation was 4.48 J/m². So the half of it around that boundary was held, which can leave the work a few per cent high. The grains are distorted even in their middles (an atom's neighbours lie up to 0.21 Å from their places), so the two boundaries interact. ", "r²SCAN": 0.27}, {"member": "35.3°, Σ9 (111)/(-1-15)[1-10] asymmetric tilt boundary", "note": "The grains are distorted even in their middles (an atom's neighbours lie up to 0.21 Å from their places), so the two boundaries interact. ", "r²SCAN": 0.21}, {"member": "54.7°, Σ9 (552)/(-1-12)[1-10] asymmetric tilt boundary", "note": "The grains are distorted even in their middles (an atom's neighbours lie up to 0.17 Å from their places), so the two boundaries interact. ", "r²SCAN": 0.22}, {"member": "70.5°, Σ9 (110)/(-7-78)[1-10] asymmetric tilt boundary", "note": "The grains are distorted even in their middles (an atom's neighbours lie up to 0.19 Å from their places), so the two boundaries interact. ", "r²SCAN": 0.18}, {"member": "90.0°, Σ9 (221)[1-10] symmetric tilt boundary", "note": "With all its atoms free, the cleaved cell's thin grains or its second boundary changed, and r²SCAN's work of separation was 4.41 J/m². So the half of it around that boundary was held, which can leave the work a few per cent high. The grains are distorted even in their middles (an atom's neighbours lie up to 0.13 Å from their places), so the two boundaries interact. ", "r²SCAN": 0.14}]}]}